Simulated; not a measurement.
{"formula": "SrSnO3", "space_group": "Imma", "property": "electronic permittivity and Born charges", "method": {"name": "HSE06 perturbation theory, with the ions held, on the structure from r²SCAN", "program": "dft", "known_error": "In our tests of HSE06 on 19 crystals without moments, the electronic permittivity was typically 2% from the measured one, and at worst 35% too low."}, "notes": ["The indices and the reflectance, at normal incidence, hold well below the gap and above the vibrations, and the polarisability is by Clausius and Mossotti's relation. A single permittivity is a mean over directions, and the single index and the reflectance follow from the mean electronic permittivity. The principal indices are listed lowest first, and the birefringence is their spread.", "Tensors have x along a and y in the plane of a and b, and a Born tensor is that of the atom at its site's listed position, with a row for each direction of the field. An element's sites are numbered in the structure's order.", "The structure's stability wasn't tested in HSE06.", "The values leave out spin–orbit coupling.", "The remaining notes are on the crystal's structure and ground state.", "The gap in r²SCAN is typically 20 to 30% too narrow, by our tests."], "structure": {"cell": {"a": 5.717, "b": 8.05, "c": 5.763}, "sites": [["Sr", "4e", 0, 0.25, 0.4927], ["Sn", "4a", 0, 0, 0], ["O", "4e", 0, 0.25, 0.9267], ["O", "8g", 0.25, 0.0402, 0.25]], "relaxed_in": "r²SCAN", "starting_structure": "a calculated one from the Materials Project"}, "values": {"electronic_permittivity": 3.8, "refractive_index": 1.95, "principal_refractive_indices": [1.941, 1.945, 1.958], "birefringence": 0.017, "reflectance_below_the_gap": 0.103, "electronic_polarisability_Å3_per_formula_unit": 7.64, "electronic_permittivity_tensor": [[3.77, 0, 0], [0, 3.78, 0], [0, 0, 3.83]], "born_charges_e": [{"site": "Sr", "mean": 2.51, "tensor": [[2.5, 0, 0], [0, 2.43, 0], [0, 0, 2.61]]}, {"site": "Sn", "mean": 4.33, "tensor": [[4.3, 0, 0], [0, 4.34, -0.24], [0, 0.36, 4.36]]}, {"site": "O1", "mean": -2.27, "tensor": [[-1.75, 0, 0], [0, -3.12, 0], [0, 0, -1.95]]}, {"site": "O2", "mean": -2.29, "tensor": [[-2.53, 0, -0.69], [0, -1.82, 0], [-0.65, 0, -2.51]]}]}, "ground_state": {"method": "r²SCAN", "program": "dft", "energy_above_hull_meV_per_atom": 0, "magnetic_order": "none"}, "run_times": {"this_property": ["HSE06 single point (10 atoms, 3×3×3 k-mesh): 16 s on 16 vCPUs (AMD EPYC).", "HSE06 DFPT permittivity and Born charges with their ground state (10 atoms, 3×3×3 k-mesh, 4×4×4 k-mesh for the field's response in a reduced basis, 3×3×3 k-mesh for the exact exchange in that response): 17 min on 16 vCPUs (AMD EPYC).", "Together these used 4.5 vCPU-hours."]}}